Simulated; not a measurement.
{"formula": "BAsO4", "space_group": "I-4", "property": "point defect", "of": {"defect": "B vacancy"}, "method": {"name": "HSE06 supercell at one k-point, with the atoms held where r²SCAN left them after a search in PBEsol, and corrected for its size", "program": "VASP 6.6.1, with our DFT code for the band gap and the permittivities, and pydefect 0.10.1 for the correction", "known_error": "This sort of defect wasn't checked systematically, but donors' levels deeper than 0.1 eV were 0.3 eV from measured ones on average, and anion vacancies' 0.5 eV; it binds localised holes less deeply than our study in r²SCAN, by up to 2 eV in the widest gaps."}, "notes": ["Charges from +3 to −3 were calculated, in a supercell of 78 atoms whose images lie 10.0 Å apart. There, at one mean-value k-point, away from Γ, VASP relaxed 44 defect structures with PBEsol, and then, with r²SCAN, the best at each charge that the defect held. A relaxation stops, often at its first step in the second functional, once it is predicted to gain under 4 meV more in the first or 8 meV in the second, and that gain is counted. One that runs out of steps may have up to 50 meV left. The size correction (after Kumagai and Oba) uses a static permittivity of 5.1 to 6.0 by axis.", "The remaining notes are on the crystal's structure and ground state.", "The gap in r²SCAN is typically 20 to 30% too narrow, by our tests."], "caution": "Some of these results are doubtful; see the notes after them.", "structure": {"cell": {"a": 4.486, "c": 6.813}, "sites": [["B", "2a", 0, 0, 0], ["As", "2c", 0, 0.5, 0.25], ["O", "8g", 0.1579, 0.2246, 0.1175]], "relaxed_in": "r²SCAN", "starting_structure": "a measured one from the Crystallography Open Database"}, "values": {"host_band_gap_eV": 6.86, "stable_charges": null, "transition_levels": [{"charges": "+2/+1", "above_valence_band_eV": null, "below_conduction_band_eV": null}, {"charges": "+1/0", "above_valence_band_eV": 2.61, "below_conduction_band_eV": 4.26}, {"charges": "0/-1", "above_valence_band_eV": 3.24, "below_conduction_band_eV": 3.62}, {"charges": "-1/-2", "above_valence_band_eV": 3.93, "below_conduction_band_eV": 2.93}, {"charges": "-2/-3", "above_valence_band_eV": 4.47, "below_conduction_band_eV": 2.39}]}, "ground_state": {"method": "r²SCAN", "program": "our DFT code", "energy_above_hull_meV_per_atom": 0, "magnetic_order": "none"}, "notes_on_the_results": {"notes": ["VASP then ran HSE06 on eight of the defect's structures and on the perfect cell, with the atoms held. Those are the states that were stable in r²SCAN or might become so, and the hybrid hasn't tested any other charge. The valence-band top is the perfect cell's highest level, moved by r²SCAN's step from its k-point to the true top, and the gap of 6.9 eV is HSE06's by our DFT code.", "A hybrid can put a charge's structures and spins in another order than r²SCAN does, and tends to favour bonds between anions. So any other one that r²SCAN had relaxed was to be repeated too, if by r²SCAN's differences of energy it would come within 0.2 eV of being stable in HSE06, or within 0.8 eV where it has more such bonds than r²SCAN's choice. That added one run, at a charge of −1, but that changes none of the stable states.", "The level (+1/0) lies 2.61 eV above the valence-band top and 4.26 eV below the conduction-band bottom. (0/−1) lies 3.24 eV above the valence-band top and 3.62 eV below the conduction-band bottom. (−1/−2) lies 3.93 eV above the valence-band top and 2.93 eV below the conduction-band bottom. (−2/−3) lies 4.47 eV above the valence-band top and 2.39 eV below the conduction-band bottom.", "At a charge of −3, its 4 nearest O (at first 1.47 Å away) move about 0.3 Å outwards. At a charge of −2, with one unpaired electron and 88% of the atoms' spin on two O, its 4 nearest O (at first 1.47 Å away) move by up to 0.3 Å outwards. At a charge of −1, its 4 nearest O (at first 1.47 Å away) move by up to 0.3 Å outwards and 0.3 Å inwards, and two O have formed a bond of 1.46 Å. At a charge of 0, with one unpaired electron and 93% of the atoms' spin on two O, its 4 nearest O (at first 1.47 Å away) move by under 0.05 Å on average, and two O have formed a bond of 1.46 Å. At a charge of +1, its 4 nearest O (at first 1.47 Å away) move about 0.05 Å inwards, and 4 atoms have between them formed 2 O–O bonds of 1.46 Å.", "At a charge of +2, HSE06 leaves a force of 1.2 eV/Å, net of any in the perfect cell, on an atom, so that state might gain up to some tenths of an eV by relaxing. With self-interaction taken out, the study in r²SCAN traps a hole 5.01 eV from the valence-band top, at a charge of −2. Methods can differ by half an eV or more on such a carrier, even on one structure.", "At a charge of +1 at least one starting structure didn't settle, or rearranged the whole cell, and is left out. At a charge of −1 or above, the vacancy's holes can bond the anions around it in many ways. So further starting structures brought those anions together, or moved one towards the empty site. The most promising new structures, if any, were also relaxed in r²SCAN, and count where it finds them clearly lower. A still lower one isn't ruled out.", "The study in r²SCAN has these doubts, which the hybrid hasn't tested. With the Fermi level at the valence-band top, As on B's site and a distant vacancy of As together may cost less, so there this vacancy may turn into such a pair.", "In the study in r²SCAN, the last hole at a charge of +2 is bound hardly more deeply, if at all, than one that traps itself in the perfect crystal, which gains 0.91 eV with its self-interaction avoided. So it may belong or pass to the host, and that charge may not be stable. HSE06 often makes so wide a gap too narrow, by a few tenths of an eV or, in the widest, by over 2 eV, so levels may lie further from one edge or both than is given, and one just inside the true gap may be missed.", "Separate calculations, on this crystal or similar ones, suggest that, at a charge of +3, the vacancy may have a lower structure than this search found, in which an atom of another element has left its own site for the empty one. So the values that this is estimated to change most aren't given, and others may be off by some tenths of an eV. The other values and notes are for the structures that were found, which may persist behind a barrier that wasn't calculated.", "The remaining notes are on the crystal's structure and ground state.", "An estimate puts this formula's other structure higher. It rests on a stored DFT result in our DFT code's r²SCAN+rVV10, shifted by a fit to the scale of our DFT code's r²SCAN. Only the shift depends on a structure that a learned potential relaxed."]}, "run_times": {"this_property": ["Our DFT code, r²SCAN single point (6 atoms, 5×5×5 k-mesh): 4 s on 4 vCPUs (Intel Xeon 6975P-C).", "Our DFT code, HSE06 single point with band energies (6 atoms, 75 k-points, bands at 2 k-points): 12 s on 16 vCPUs (Intel Xeon).", "Our DFT code, r²SCAN single point with band energies (6 atoms, 7×7×7 k-mesh, bands at 4 k-points): 6 s on 4 vCPUs (Intel Xeon).", "Our DFT code, r²SCAN DFPT Γ-point phonons, permittivity and Born charges with their ground state (6 atoms, 5×5×5 k-mesh, further k-points of its own for the field's response): 17 s on 4 vCPUs (AMD EPYC).", "pydefect, finite-size charge corrections, 64 runs: 1 to 4 s each on 4 vCPUs, summing to 2.5 min.", "Its runs, timed or not, include those on the perfect crystal, and the semilocal search for the defect's structures."]}}